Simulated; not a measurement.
{"formula": "InSnCl3", "space_group": "R-3", "property": "refractive index and optical absorption", "method": {"name": "r²SCAN+rVV10 by independent particles, moved to HSE06's gap, without excitons, local fields, phonons or spin–orbit coupling", "program": "dft", "known_error": "In our tests on 54 crystals with direct gaps over 1.2 eV, it missed the refractive index measured below the gap by 3% on average, while Abbe numbers were about a quarter too high, and absorption near the edge was often only half the measured."}, "notes": ["The onsets share the error of HSE06's gap. In our tests on 31 oxides and halides of Zn, Cd, Ga, In, Ge, Sn or Sb, HSE06's gap was nearly always narrower than the measured one, by 0.55 eV on average.", "If this is a halide perovskite, its gap with the coupling is far too narrow: in our tests by 0.5 eV with germanium, and in static cubic cells by 1.1 to 2.1 with tin and 1.5 with lead.", "Coordinates of k are in the reciprocal axes of the conventional cell.", "The remaining notes are on the crystal's structure and ground state.", "The gap of a halide in r²SCAN+rVV10 is typically 25 to 35% too narrow, by our tests."], "caution": "The crystal's structure or ground state is in some doubt; see the notes after the results.", "values": {"refractive_index_at_long_wavelengths": 2.13, "electronic_permittivity": 4.55, "refractive_index_at_589_nm": 2.25, "refractive_index_at_589_nm_by_polarisation": {"across c": 2.21, "along c": 2.34}, "birefringence_at_long_wavelengths": 0.086, "birefringence_at_589_nm": 0.136, "abbe_number": 12, "onset_of_direct_absorption_at_1_per_μm_eV": 3.39, "onset_above_band_gap_eV": 0.03, "onset_of_direct_absorption_at_10_per_μm_eV": 3.58, "direct_absorption_at_589_nm_per_μm": 0, "efficiency_of_an_ideal_solar_cell_0.5_μm_thick_by_direct_absorption_percent": 1.7}, "structure": {"cell": {"a": 8.148, "c": 15.81}, "sites": [["In", "6c", 0, 0, 0.1074], ["Sn", "6c", 0, 0, 0.3553], ["Cl", "18f", 0.001, 0.2497, 0.2528]], "relaxed_in": "r²SCAN+rVV10", "starting_structure": "a calculated one from the Materials Project"}, "ground_state": {"method": "r²SCAN+rVV10", "program": "dft", "energy_above_hull_meV_per_atom": 60, "magnetic_order": "none"}, "notes_on_the_results": {"notes": ["Every transition is moved up by 0.51 eV, which makes the least direct gap 3.39 eV, as in HSE06. The band gap in HSE06 is 3.36 eV, and without phonons nothing is absorbed between the two.", "The transition across r²SCAN+rVV10's least direct gap, at a point near k = (0.03, 0.56, 0.53), is weak: its Kane energy 2|p|²/m is 0.57 eV, as a mean over polarisations (0.39 across c and 0.94 along c). The first transition at that point whose mean Kane energy is 1 eV or more lies 0.52 eV higher.", "Up to 10 eV, the mean ε₂, smoothed by 0.1 eV, has peaks of 3.5 at 3.8 eV, 5.4 at 4.8 eV and 7.7 at 6.1 eV.", "The remaining notes are on the crystal's structure and ground state.", "The crystal's relaxation moved far from the starting structure.", "The crystal's strongest bonds, judged by their lengths, formed layers before its relaxation, and now form a three-dimensional network.", "Another structure of this formula, one from the Materials Project in space group Fmm2, lies 13 meV per atom below the crystal."]}, "run_times": {"this_property": ["HSE06 single point with band energies (10 atoms, 50 k-points, bands at 5 k-points): 18 s on 16 vCPUs (AMD EPYC).", "r²SCAN+rVV10 single point with independent-particle optics (10 atoms, 4×4×4 k-mesh, 102 bands, k·p interpolation between the k-points): 40 s on 4 vCPUs (AMD EPYC).", "r²SCAN+rVV10 single point with independent-particle optics (10 atoms, 4×4×4 k-mesh, 1 k-point for the optics, 23 empty bands): 16 s on 4 vCPUs (AMD EPYC).", "Together these used 8.5 vCPU-minutes."]}}